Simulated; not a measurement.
{"formula": "CaNiIrSi2", "space_group": "I-4m2", "property": "Bader charges", "method": {"name": "r²SCAN, with Bader's analysis of the density", "program": "our DFT code", "known_error": "In our tests on over 100 crystals, our DFT code's and VASP's mean charges of an element differed by 0.01 e in the median, and by about 0.3 e at most, in perchlorates, where our DFT code's match a calculation with all the electrons."}, "notes": ["A Bader charge is not an oxidation state: in a salt it's usually smaller, and in an alloy it also counts how the atoms share the space.", "Our own script averages the atoms' charges, and gives any maximum of the density on a bond between two like atoms of a non-metal or metalloid to those atoms.", "Electrons between the atoms, as in an electride, count as an atom's unless the density has a maximum there.", "The values leave out spin–orbit coupling."], "caution": "The crystal's structure or ground state is in some doubt; see the notes after the results.", "structure": {"cell": {"a": 3.985, "c": 10.04}, "sites": [["Ca", "2a", 0, 0, 0], ["Ni", "2c", 0, 0.5, 0.25], ["Ir", "2d", 0, 0.5, 0.75], ["Si", "4e", 0, 0, 0.3748]], "relaxed_in": "r²SCAN", "starting_structure": "a calculated one, made by putting other elements into a structure from the Materials Project or the Crystallography Open Database and relaxing it with the learned potential PET-OMat"}, "values": {"mean_charges_e": {"Ca": 1.39, "Ni": -0.27, "Ir": -1.99, "Si": 0.43}, "mean_basin_volumes_Å3": {"Ca": 12.4, "Ni": 13.8, "Ir": 24.2, "Si": 14.6}}, "ground_state": {"method": "r²SCAN", "program": "our DFT code", "energy_above_hull_meV_per_atom": 21, "magnetic_order": "antiferromagnetic", "kind_of_order_is_decided_in_this_method": false}, "notes_on_the_results": {"notes": ["The remaining notes are on the crystal's structure and ground state.", "The magnetic order is undecided, since the lowest states are too close to rank with confidence. DFT often gives a metal weak moments that the real one lacks, so this one's may not be real."]}, "run_times": {"this_property": ["Our DFT code, r²SCAN single point with Bader charges (10 atoms, 600 k-points, spin-polarised): 59 s on 16 vCPUs (AMD EPYC)."]}}